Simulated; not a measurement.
{"title": "The binding of Ru–F pairs in Al", "host": {"structure": "face-centred cubic", "space_group": "Fm-3m (225)", "sites_in_the_supercell": 108, "its_shortest_side_Å": 12.0}, "method": "Plane-wave PAW DFT in VASP 6.6.1, at 0 K and with no zero-point energy, in one periodic supercell of the ideal crystal. The learned potential PET-MAD proposed starts, and r²SCAN relaxed them. PBEsol and RPBE are single points on those structures, scaled to each one's own volume, and might themselves prefer others. r²SCAN is corrected to a denser k-mesh, on which the other two ran self-consistently. All three share r²SCAN's correction for elastic images. Relaxations were at a fixed lattice, at 420 eV on a 2×2×2 shifted mesh. The pairs' began shaken, and any symmetry that they nearly ended with was then made exact. The guests' values are from final single points at 500 eV, on a 4×4×4 shifted mesh in r²SCAN, with Gaussian smearing of 0.2 eV extrapolated to none. The denser mesh is 6×6×6 shifted, with r²SCAN's density held, so VASP warns of its stress and forces, which aren't used. The potential relaxed 23 placings of the pair, and r²SCAN 5 of those: the nearest few, and the potential's lowest. So a lower form, or a bound one further apart, can have been missed. Sites are compared without the correction for images, with a replaced atom going to the bulk. Alone, Ru was first relaxed without spin, and then given a starting moment in the final point. No lone moment over 0.15 μB lasted, and the pairs ran without spin. A run with spin began with a few cycles of PBEsol+U, which aren't meant to converge, so that its moments started full. No value has a U.", "definitions": "A binding energy is the total energy of the two lone guests' cells, less that of the pair's cell and the perfect one, so it's positive where they attract. It's corrected for each cell's elastic energy with its periodic images, by point dipoles in an anisotropic continuum, from r²SCAN's stresses and stiffness in all three methods. Each guest is on the site that r²SCAN found lowest for it alone, of those listed as tried, and may shift in a pair. Only the lowest place of each sort is given, and another, such as a second kind of void, can lie within 0.03 eV. The host lacks only the atoms that the guests replace. No further vacancy, antisite or third guest takes part, and nothing precipitates, though any of those may lie far lower. Spins are collinear, with no spin–orbit coupling. A relaxation volume is that by which the free crystal would swell, and a moment is that in the atom's own sphere. A guest's neighbours are the host's atoms up to 0.35 Å beyond its nearest. A lone guest's offset of under 0.1 Å from its site may only be left from a shaken start.", "lab_check": "Pairs of two substitutional guests narrowly missed one of our marks against measurements. For five first-neighbour pairs of In in Cu and Ag, measured by perturbed angular correlation (tabulated by Baumvol et al., Phys. Rev. B 22, 5115), r²SCAN's mean error is 0.032 eV, or 29% of their mean binding, where the mark was 30%. But its mean error in their differences is 78% of the mean difference, where the mark was 70%. The sign is right in those five, and in five of six others of In in Ag (measured by Sternik and Królas). The sixth, In–Mn, attracts in the lab, while r²SCAN finds next to no binding. No other host, and no non-metal guest, was checked.", "known_errors": "The cell's size is probably the largest error. Going from 108 to 256 atoms moved r²SCAN's binding energy of the closest pair by 0.004 eV (2%) for Al–Al in Cu and 0.005 (10%) for Cu–Cu in Al, but by 0.08 (48%) for Ti–O in Al, whose greatest fell by 0.06 (60%). So one of under about 0.1 eV may be the cell's, even where the methods agree. Relaxing at the coarser settings can leave 0.02 eV, which is 20% of a weak binding of 0.1 eV. In five cases, denser meshes moved r²SCAN's by up to 0.024 eV (at most 14% of a case's largest), and the other two methods', with the shared correction, by up to 0.04 (at most 42%). In two, a higher cutoff with harder datasets moved them by up to 0.008 eV (5%). Those tests moved a lone guest's relaxation volume by up to 1.3 Å³ (20%). A harder search with the same potential, from another seed, found no lower pair in 6 of 6 cases. All these tests were in Al or Cu, but for one of the self-consistent mesh in Mo. Halving the smearing moves a binding energy by 0.005 eV on average (5% of a weak one), and by up to 0.025. No second code has repeated these values.", "host's_volume_per_atom_Å³": {"r²SCAN": 15.85, "PBEsol": 16.19, "RPBE": 16.76}, "lone_guests_in_r²SCAN": {"Ru": {"site": "in place of Al", "neighbours_Å": "12 Al at 2.76", "off_its_site_Å": 0.0, "Bader_charge": -3.2, "moment_μB": 0.0, "relaxation_volume_Å³": -8.9, "principal_elastic_dipoles_eV": [-5.2, -5.2, -5.2]}, "F": {"site": "off-centre in a vacancy of Al", "other_sites_tried_eV_above_it": {"between the sites": 0.28}, "neighbours_Å": "3 Al at 1.95", "off_its_site_Å": 1.54, "Bader_charge": -1.05, "relaxation_volume_Å³": 2.5, "principal_elastic_dipoles_eV": [-1.5, 3.0, 3.0]}}, "pairs": [{"distance_Å": 3.37, "binding_energy_eV": {"r²SCAN": 0.138, "PBEsol": 0.121, "RPBE": 0.1}, "of_which_the_corrections_eV": {"for_images": -0.005, "r²SCAN's_to_the_densest_mesh": 0.14}, "r²SCAN": {"their_sites'_distance_Å": 3.99, "shared_neighbours": 2, "host's_largest_move_Å": 0.18, "Ru": {"neighbours_Å": "2 Al at 2.72, 2 Al at 2.74, 2 Al at 2.75, 4 Al at 2.77, 2 Al at 2.79", "off_its_site_Å": 0.03, "Bader_charge": -3.15}, "F": {"neighbours_Å": "1 Al at 1.93, 2 Al at 1.95", "off_its_site_Å": 1.53, "Bader_charge": -1.04}}}, {"distance_Å": 3.42, "binding_energy_eV": {"r²SCAN": -0.015, "PBEsol": -0.022, "RPBE": -0.03}, "of_which_the_corrections_eV": {"for_images": -0.004, "r²SCAN's_to_the_densest_mesh": 0.142}, "r²SCAN": {"their_sites'_distance_Å": 2.82, "shared_neighbours": 1, "host's_largest_move_Å": 0.23, "Ru": {"neighbours_Å": "1 Al at 2.61, 3 Al at 2.68, 1 Al at 2.70, 1 Al at 2.72, 2 Al at 2.75, 1 Al at 2.76, 1 Al at 2.80, 1 Al at 2.83", "off_its_site_Å": 0.2, "Bader_charge": -3.37}, "F": {"neighbours_Å": "2 Al at 1.93, 1 Al at 1.95", "off_its_site_Å": 1.54, "Bader_charge": -1.05}}}, {"distance_Å": 3.44, "binding_energy_eV": {"r²SCAN": 0.107, "PBEsol": 0.094, "RPBE": 0.076}, "of_which_the_corrections_eV": {"for_images": -0.006, "r²SCAN's_to_the_densest_mesh": 0.142}, "r²SCAN": {"their_sites'_distance_Å": 4.88, "shared_neighbours": 2, "host's_largest_move_Å": 0.17, "Ru": {"neighbours_Å": "2 Al at 2.73, 2 Al at 2.74, 1 Al at 2.75, 1 Al at 2.76, 2 Al at 2.77, 2 Al at 2.78, 2 Al at 2.80", "off_its_site_Å": 0.06, "Bader_charge": -3.16}, "F": {"neighbours_Å": "3 Al at 1.95", "off_its_site_Å": 1.51, "Bader_charge": -1.04}}}, {"distance_Å": 4.35, "binding_energy_eV": {"r²SCAN": -0.03, "PBEsol": -0.021, "RPBE": -0.028}, "of_which_the_corrections_eV": {"for_images": -0.003, "r²SCAN's_to_the_densest_mesh": 0.157}, "r²SCAN": {"their_sites'_distance_Å": 2.82, "shared_neighbours": 0, "host's_largest_move_Å": 0.19, "Ru": {"neighbours_Å": "1 Al at 2.64, 2 Al at 2.69, 2 Al at 2.70, 4 Al at 2.75, 2 Al at 2.77", "off_its_site_Å": 0.14, "Bader_charge": -3.41}, "F": {"neighbours_Å": "3 Al at 1.94", "off_its_site_Å": 1.57, "Bader_charge": -1.05}}}, {"distance_Å": 4.46, "binding_energy_eV": {"r²SCAN": 0.0, "PBEsol": 0.009, "RPBE": -0.002}, "of_which_the_corrections_eV": {"for_images": -0.006, "r²SCAN's_to_the_densest_mesh": 0.147}, "r²SCAN": {"their_sites'_distance_Å": 4.88, "shared_neighbours": 1, "host's_largest_move_Å": 0.21, "Ru": {"neighbours_Å": "1 Al at 2.69, 3 Al at 2.71, 1 Al at 2.73, 1 Al at 2.74, 1 Al at 2.75, 1 Al at 2.76, 1 Al at 2.77, 1 Al at 2.78, 1 Al at 2.82, 1 Al at 2.83", "off_its_site_Å": 0.1, "Bader_charge": -3.22}, "F": {"neighbours_Å": "1 Al at 1.93, 1 Al at 1.94, 1 Al at 1.97", "off_its_site_Å": 1.56, "Bader_charge": -1.05}}}], "greatest_binding_energy_of_these_eV": {"r²SCAN": 0.138, "PBEsol": 0.121, "RPBE": 0.1}, "the_methods'_agreement": {"the_closest_form": "attracts in r²SCAN, PBEsol and RPBE", "each_method's_lowest_form": "attracts in r²SCAN, PBEsol and RPBE", "methods_that_prefer_another_form_than_r²SCAN's_by_over_0.02_eV": "none"}, "pairing_constant": {"about": "The number of pairs over the product of the lone guests' numbers, all three counted per host atom, in a dilute solution at equilibrium. It's summed over the listed forms that bind, each by its number of orientations, and has no vibrational or magnetic entropy, so it's good only to an order of magnitude at best. It's less sure where a lone guest rattles on its site, as F does in Cu, whose 24 orientations could as well count as one. The guests may not move fast enough to reach it.", "log10_at_100_°C": {"r²SCAN": 2.5, "PBEsol": 2.3, "RPBE": 2.0}, "log10_at_400_°C": {"r²SCAN": 1.7, "PBEsol": 1.7, "RPBE": 1.4}}, "atoms_near_r²SCAN's_lowest_pair_Å": "Ru 0.00 0.00 0.00; F 0.92 -3.11 0.92; Al 2.08 -4.11 2.08; Al 2.00 -1.84 -0.09; Al -0.09 -1.84 2.00; Al -1.96 -1.91 0.01; Al 0.01 -1.91 -1.96; Al -1.94 0.04 -1.94; Al 1.95 0.00 1.95; Al 1.96 1.96 0.01; Al 0.01 1.96 1.96; Al -1.94 1.98 0.01; Al 0.01 1.98 -1.94; Al -1.98 0.06 1.97; Al 1.97 0.06 -1.98; Al -1.98 -3.94 1.98; Al 1.98 -3.94 -1.98; Al 2.01 -5.98 0.02; Al 0.02 -5.98 2.01; Al 0.01 -3.97 4.00; Al 4.00 -3.97 0.01", "doubts": ["Some of these results are doubtful; see the notes after them."], "notes_on_the_results": {"doubts": ["Alone, F is in effect an interstitial bound to a vacancy, so part of a binding may be to the vacancy.", "At 3.37, 3.42, 3.44, 4.35 and 4.46 Å, the correction to the densest mesh is over half the size of r²SCAN's binding energy, and a denser one could change it again. The methods share that mesh, so their agreement doesn't test it."]}, "run_times": ["a reference's energy against its size, by r²SCAN in VASP (1 atoms): 53 s on 32 vCPUs (AMD EPYC).", "a reference's energy against its size, by PBEsol in VASP (1 atoms): 31 s on 32 vCPUs (AMD EPYC).", "a reference's energy against its size, by RPBE in VASP (1 atoms): 35 s on 32 vCPUs (AMD EPYC).", "a relaxation by r²SCAN at the quick settings, in VASP, 12 runs (108 to 109 atoms): 159 to 665 s each on 32 vCPUs (AMD EPYC, Intel Xeon).", "the strained host, for its stiffness, by r²SCAN in VASP, 6 runs (1 atoms): 191 to 357 s each on 32 vCPUs (AMD EPYC).", "tests of the perfect cell for a distortion and a moment, by r²SCAN in VASP (108 atoms): 1,274 s on 32 vCPUs (AMD EPYC).", "a single point by r²SCAN at the final settings, and on a denser mesh with its density held, in VASP, 9 runs (108 to 109 atoms): 978 to 8,260 s each on 32 vCPUs (AMD EPYC, Intel Xeon).", "a search with the learned potential PET-MAD, 6 runs: 63 to 171 s each on 8 vCPUs (AMD EPYC).", "a single point by PBEsol at the final settings, in VASP, 8 runs (108 atoms): 220 to 4,772 s each on 32 vCPUs (AMD EPYC, Intel Xeon).", "a single point by RPBE at the final settings, in VASP, 8 runs (108 atoms): 303 to 4,553 s each on 32 vCPUs (AMD EPYC, Intel Xeon)."]}